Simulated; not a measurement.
{"formula": "Cu2MnZrS4", "space_group": "I-42m", "property": "magnetic ground state among collinear orders", "method": {"name": "r²SCAN", "program": "dft", "known_error": "On insulators without a U in our tests, it told rightly whether a magnet has a net moment or is an antiferromagnet in 124 of 135, missed measured ordered moments by 0.4 μB on average, and gave an order to 9 of 22 that really have none. Its competing phases and elements may have used any of our builds. Put on one zero, their energies agreed within 0.13 meV per atom in nine of ten, but about one magnetic run in fifty ended in another state."}, "notes": ["The moments are spins alone, and a site's is that within a sphere whose radius is about 0.4 of its atom's shortest bond."], "caution": "Some of these results are doubtful; see the notes after them.", "values": {"magnetic_order": "antiferromagnetic", "kind_of_order_is_decided_in_this_method": true, "net_moment_μB_per_formula_unit": 0.0, "site_moments_μB": {"Mn": [4.12, -4.12]}, "list_of_orders": [{"order": "the ground state's order (spins opposed in half of the Mn–Mn pairs at 5.51 Å and half at 6.62 Å)", "energy_meV_per_magnetic_atom": -8.9}, {"order": "spins opposed in all of the Mn–Mn pairs at 5.51 Å and half at 6.62 Å", "energy_meV_per_magnetic_atom": -8.4}, {"order": "spins opposed in none of the Mn–Mn pairs at 5.51 Å and all at 6.62 Å", "energy_meV_per_magnetic_atom": -3.2}, {"order": "parallel spins", "energy_meV_per_magnetic_atom": 0}]}, "structure": {"cell": {"a": 5.51, "c": 10.707}, "sites": [["Cu", "4d", 0, 0.5, 0.25], ["Mn", "2a", 0, 0, 0], ["Zr", "2b", 0, 0, 0.5], ["S", "8i", 0.2472, 0.2472, 0.1336]], "relaxed_in": "r²SCAN", "starting_structure": "a calculated one from the Alexandria database"}, "ground_state": {"method": "r²SCAN", "program": "dft", "energy_above_hull_meV_per_atom": 61}, "notes_on_the_results": {"notes": ["By their coarse meshes of k-points, the list's energies can be several meV off.", "Spins are opposed in half of the Mn–Mn pairs at 5.51 Å and in half at 6.62 Å. The spins form alternating (101) layers, 4.9 Å apart.", "This is the lowest state found from four collinear starts. The list's distances and energies, per Mn, are from rougher runs with fewer k-points, on the structure relaxed from parallel spins. With the full k-points, and relaxed only where that promised a gain, this state lies 8.7 meV per Mn below parallel spins. Relaxing this order promised next to no gain, so its structure is the one to which the parallel start relaxed.", "Without a U, the gap in r²SCAN of a compound with moments on an open d shell can be several times too narrow."]}}